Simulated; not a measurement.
{"formula": "Sr2NiCuN", "space_group": "P4/mmm", "property": "magnetic moments under pressure", "method": {"name": "r²SCAN, from cells of slightly less and more volume with the shape and atoms relaxed, at 0 K", "program": "dft", "known_error": "In our tests of r²SCAN on three strongly magnetic metals, the net moment's fall with pressure was within 12% of the measured one in two of them, but three times too small in YFe₂, and in 29 crystals whose d ln m/d ln V was 1 or more, another meta-GGA found no magnetic order in half, and typically differed by a factor of two in the rest."}, "caution": "The crystal's structure or ground state is in some doubt; see the notes after the results.", "structure": {"cell": {"a": 5.332, "c": 3.577}, "sites": [["Sr", "2e", 0, 0.5, 0.5], ["Ni", "1a", 0, 0, 0], ["Cu", "1c", 0.5, 0.5, 0], ["N", "1b", 0, 0, 0.5]], "relaxed_in": "r²SCAN", "starting_structure": "a calculated one from the Alexandria database"}, "values": {"log_moment_slope_with_log_volume": null, "hydrostatic_bulk_modulus_GPa": null}, "ground_state": {"method": "r²SCAN", "program": "dft", "energy_above_hull_meV_per_atom": 83, "magnetic_order": "ferromagnetic", "kind_of_order_is_decided_in_this_method": false}, "notes_on_the_results": {"notes": ["The moments end in another state, even with no strain, so the numbers that follow may be far off, and don't count as results. With 2% less and more volume (steps of 0.02 in ln V), and the shape and atoms relaxed, in the same magnetic order, the pressure changes by +1.31 and −1.19 GPa, which is a bulk modulus of 62.5 GPa. Each 1% of volume changes a by 0.41% and c by 0.18%. The integral of the spin density's size, which is 0.10 μB per atom, changes by −4.49% when squeezed and by +4.15% when stretched, so d ln m/d ln V is 2.16. The net moment changes by −0.011 and +0.013 μB per formula unit.", "The remaining notes are on the crystal's structure and ground state.", "The magnetic order is undecided, since the lowest states are too close to rank with confidence. DFT often gives a metal weak moments that the real one lacks, so this one's may not be real."]}, "run_times": {"this_property": ["r²SCAN relaxation in a fixed cell, 13 runs (5 atoms, 882 k-points, spin-polarised, 1 step): 12 to 33 s each on 16 vCPUs (Intel Xeon), summing to 4.2 min."]}}